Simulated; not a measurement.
{"formula": "NaAlSi3O8", "space_group": "P-1", "property": "lattice thermal conductivity", "of": {"temperature_K": 600}, "method": {"name": "the phonons' Boltzmann equation with three-phonon, four-phonon and isotope scattering, and wave-like tunnelling between branches, on forces from r²SCAN", "program": "The DFT code, phono3py 4.13 and FourPhonon 1.3, with our own scripts for the force constants", "known_error": "In our tests near 300 K, some in PBEsol, crystals that were too anharmonic for this method or had imaginary modes came out at 0.3 to 4 times the measured value."}, "notes": ["An element's sites are numbered in the order in which the structure lists them.", "Wavevectors q are in the reciprocal axes of the conventional cell.", "The remaining notes are on the crystal's structure and ground state.", "The gap in r²SCAN is typically 20 to 30% too narrow, by our tests."], "caution": "Some of these results are doubtful; see the notes after them.", "structure": {"cell": {"a": 7.174, "b": 7.429, "c": 7.714, "alpha": 115.16, "beta": 107.47, "gamma": 100.48}, "sites": [["Na", "2i", 0.1448, 0.2747, 0.2521], ["Al", "2i", 0.2077, 0.842, 0.1764], ["Si", "2i", 0.237, 0.1823, 0.8252], ["Si", "2i", 0.3123, 0.5807, 0.7996], ["Si", "2i", 0.3595, 0.7965, 0.5599], ["O", "2i", 0.0338, 0.1225, 0.8656], ["O", "2i", 0.1898, 0.7063, 0.9198], ["O", "2i", 0.2245, 0.3288, 0.7176], ["O", "2i", 0.2599, 0.9683, 0.6704], ["O", "2i", 0.2679, 0.7081, 0.3108], ["O", "2i", 0.278, 0.5902, 0.5848], ["O", "2i", 0.3892, 0.1025, 0.3198], ["O", "2i", 0.4376, 0.317, 0.0538]], "relaxed_in": "r²SCAN", "starting_structure": "a measured one from the Crystallography Open Database"}, "values": {"conductivity_W_per_m_K": null}, "measured": ["The measured thermal conductivity of the lattice is 2.35 W/(m K), at 300 K (quoted by Gail and Trieloff, arXiv:1804.00574, 2018).", "Defects scatter too, so a real sample's value tends to lie below a perfect crystal's."], "ground_state": {"method": "r²SCAN", "program": "dft", "energy_above_hull_meV_per_atom": 0, "magnetic_order": "none"}, "notes_on_the_results": {"notes": ["The conductivity isn't settled, since at 600 K the calculated widths of its phonons are on average 10.8% of their frequencies, and we trust this perturbation theory only up to 8%. Without four-phonon scattering, whose calculated rates are unsure once they are so high, the mean width would be 5.4%. The fitted force constants give no imaginary phonon.", "The solution itself came to 1.53 W/(m K), as a mean over directions. That and the figures below may be far off, and count as no values. In our tests, crystals that were too anharmonic mostly came out at 0.4 to 0.9 times their measured conductivities, but CuI at 4 times. The force constants were fitted to the forces in 142 randomly displaced supercells, with Born charges found by perturbation theory with r²SCAN.", "By direction, the solution came to 1.68 W/(m K) along a, 1.60 along b and 1.49 along c, and its principal values are 1.28, 1.62 and 1.69. The lowest lies 15° from the normal to a and b.", "The heat capacity is 2.77 MJ/(m³ K). In displacements as large as classical thermal motion's, the cubic forces are 19% of the harmonic ones. The strongest bonds set that figure, which says little of a loosely held atom. Over all the modes, most of which carry little heat, the phonons' widths are on average 10.8% of their frequencies, and would be 5.4% without four-phonon scattering. Four-phonon collisions make 31% of the scattering of those that carry the heat.", "Half of the heat is carried by phonons below 213 cm⁻¹, and nine tenths below 632, in a spectrum that reaches 1218 and whose widest gap runs from 819 to 978. Half is carried by free paths of over 0.70 nm, in modes that hold 6.2% of the heat capacity. Half is carried by phonons that are faster than 2.2 km/s, and half by those that live longer than 0.35 ps. These medians follow whichever modes still carry the heat, so more scattering can raise them.", "By frequency, in steps of 100 cm⁻¹ from zero, the shares of the heat are 35, 14, 9, 9, 9, 11, 6 and 3%, with 3% above 800. By branch, counted from the lowest at each wavevector, the first 6 carry 11, 15, 6, 1, 1 and 1%, and the other 72 together 65%.", "These are the 8 modes with the largest shares of the heat on this mesh of 245 wavevectors, each with its number of equivalent wavevectors, its frequency, speed and lifetime, and their joint share: branch 2 at q = (1/7, −1/7, 0), ×2, 40 cm⁻¹, 5.0 km/s, 6.6 ps, 4.9%; branch 2 at q = (0, 1/7, 0), ×2, 30 cm⁻¹, 3.9 km/s, 4.7 ps, 2.1%; branch 1 at q = (1/7, 0, −1/5), ×2, 37 cm⁻¹, 3.4 km/s, 4.4 ps, 1.8%; branch 2 at q = (1/7, 0, 0), ×2, 24 cm⁻¹, 3.3 km/s, 5.5 ps, 1.8%; branch 2 at q = (1/7, 0, −1/5), ×2, 47 cm⁻¹, 4.5 km/s, 2.4 ps, 1.7%; branch 1 at q = (0, 1/7, −1/5), ×2, 30 cm⁻¹, 3.5 km/s, 3.0 ps, 1.3%; branch 1 at q = (0, 0, 1/5), ×2, 30 cm⁻¹, 2.8 km/s, 4.7 ps, 1.2%; branch 1 at q = (1/7, 1/7, −1/5), ×2, 38 cm⁻¹, 3.4 km/s, 3.1 ps, 1.2%. The modes nearest Γ also stand for the longer waves that the mesh misses, so their shares, and those of the lowest frequencies, depend on the mesh. The four-phonon rates are sampled at random, so the lifetime and share of a mode that is scattered mostly that way can be far off.", "It would be 27% higher without four-phonon scattering, the same with one isotope of each element, and the same by relaxation times, which treat every collision as resisting the flow. Tunnelling between modes gives 63% of it, or 0.97 W/(m K), which is left out of the shares of the heat above. Our own correction for the longest sound waves, which phono3py's mesh samples poorly, gives 4% of the conductivity. In grains of 100 nm, whose walls scatter every phonon, it is 1.50 W/(m K), or 98% as much. That includes 0.97 W/(m K) of tunnelling, which was calculated again with the walls' scattering added to the modes' widths. Of the heat in those grains, tunnelling aside, half is carried below 229 cm⁻¹ and nine tenths below 645, and the lowest three branches carry 29%. With tunnelling, the conductivity within such a grain is 1.66 W/(m K) along a, 1.56 along b and 1.47 along c. Tunnelling isn't calculated again for the mean values without four-phonon scattering and with one isotope of each element, but is held at 0.97 W/(m K).", "By the fitted force constants, the lowest optical mode at Γ is 64 cm⁻¹, with 49% of its kinetic energy on Na, 39% on O (15% on O4) and 12% on Si; and the lowest mode of the waves that double the cell, at q = (1/2, 1/2, 0), is 42 cm⁻¹, with 49% of its kinetic energy on O (14% on O4 and 12% on O8) and 42% on Na. A mode can be low because its atoms are heavy, so these shares needn't show which atom is held most loosely.", "At 600 K its phonons are strongly damped. Heat then also shifts their frequencies, which is left out, and can change the value by a third or more.", "A separate calculation of its harmonic spectrum, by frozen waves, found no imaginary mode at its own wavevectors."]}, "run_times": {"this_property": ["Drawing of randomly displaced supercells: 8 s on 4 vCPUs (Intel Xeon).", "r²SCAN single point, 144 runs: from 4 s (78 atoms, 4 k-points) to 22 s (130 atoms, 9 k-points) on 16 vCPUs (AMD EPYC), summing to 23 min.", "r²SCAN single point, 2 runs (78 atoms, 2 k-points): 12 to 13 s each on 4 vCPUs (AMD EPYC).", "r²SCAN DFPT permittivity and Born charges with their ground state (26 atoms, 36 k-points, further k-points of its own for the field's response): 21 s on 16 vCPUs (AMD EPYC).", "phono3py and FourPhonon, phonon Boltzmann transport with three-phonon scattering and randomly sampled four-phonon processes, after a fit of force constants to given forces (26 atoms, 245 three-phonon q-points): 33 min on 16 vCPUs (AMD EPYC).", "Together these used 15 vCPU-hours."]}}